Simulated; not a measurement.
{"formula": "Sc5Si2Sb", "space_group": "I4/mcm", "property": "orbital make-up of the electronic states", "method": {"name": "r²SCAN, with Löwdin's projections of the states", "program": "our DFT code", "known_error": "In our tests on 61 crystals, our DFT code and VASP agreed within 0.05 eV on a centre and 1 point on a share nine times in ten, but another choice of orbitals often changes a share by 10 to 60% of itself, and typically moves a centre by 0.1 eV, or by 0.3 for an early metal's d and 0.7 for a metal's p."}, "notes": ["Our DFT code projects the states on free atoms' orbitals, made orthogonal by Löwdin's method, and our own script averages over energy, so counts and shares are approximate.", "A shell's centre is the mean energy of the middle 80% of its filled states, over all its element's atoms, and its marks are the means around their 10% and 90% points. Its count includes its share of the bonds, so a formally empty shell has one too.", "Energies are from the Fermi level, and states are counted down to −17 eV. A shell may have gaps between its marks, so its centre is a mean and needn't be a level. Weight in a distant band can pull a mark far out, and the centre too.", "Densities of states are of both spins, and are converged to about 5%, except beside narrow peaks and in dips. Those at the Fermi level are averaged over about 0.1 eV, so beside a steep edge they take in its tail.", "The rest of the states lies in shells that aren't named, such as most elements' outer s, or in no orbital, as between the atoms. Most metals' empty p shells aren't projected on, so their neighbours' counts and shares take in part of that weight.", "The d shell of Sc is wide enough to take in part of the neighbours' states, so its weight in the filled states and at the Fermi level can be too high.", "These states are calculated without spin–orbit coupling, which would split Sb 5p.", "The remaining notes are on the crystal's structure and ground state.", "r²SCAN can give a metal moments that are too large, or that the real one lacks, and can choose the wrong order."], "values": {"filled_shells": {"Sc 3d": {"electrons_per_atom": 1.9, "centre_eV": -1.59, "lower_mark_eV": -5.2, "upper_mark_eV": -0.2}, "Si 3p": {"electrons_per_atom": 3.3, "centre_eV": -2.65, "lower_mark_eV": -5.0, "upper_mark_eV": -1.3}, "Sb 5s": {"electrons_per_atom": 1.5, "centre_eV": -10.18, "lower_mark_eV": -10.5, "upper_mark_eV": -8.6}, "Sb 5p": {"electrons_per_atom": 4.0, "centre_eV": -3.41, "lower_mark_eV": -4.6, "upper_mark_eV": -2.1}}, "states_at_the_fermi_level_per_eV_per_atom": 0.72, "mean_states_per_eV_per_atom_in_ranges_from_the_fermi_level": {"−1.5 to 0 eV": 0.52, "−0.3 to 0 eV": 1.01, "0 to 0.3 eV": 0.71, "0 to 1.5 eV": 0.74}, "shares_at_the_fermi_level_percent": {"Sc 3d": 84, "Si 3p": 5, "Sb 5p": 1, "the rest": 10}, "states_at_the_fermi_level_per_eV_per_atom_of_its_element": {"Sc 3d": 0.97, "Si 3p": 0.15, "Sb 5s": 0.009, "Sb 5p": 0.053}}, "structure": {"cell": {"a": 7.158, "c": 12.962}, "sites": [["Sc", "4c", 0, 0, 0], ["Sc", "16l", 0.1647, 0.6647, 0.1408], ["Si", "8h", 0.3685, 0.8685, 0], ["Sb", "4a", 0, 0, 0.25]], "relaxed_in": "r²SCAN", "starting_structure": "a calculated one from the Alexandria database"}, "ground_state": {"method": "r²SCAN", "program": "our DFT code", "energy_above_hull_meV_per_atom": 23, "magnetic_order": "ferromagnetic"}, "notes_on_the_results": {"notes": ["Within 1.5 eV of the Fermi level the density of states, per eV and atom and averaged over about 0.1 eV, is highest (1.17) at −0.25 eV. It stays above half of that from −0.58 to +0.97 eV. Within 1.5 eV of the Fermi level it is lowest (0.056) at −1.30 eV."]}, "run_times": {"this_property": ["Our DFT code, r²SCAN single point with density of states (16 atoms, 6×6×6 k-mesh, 11×11×11 k-mesh for the density of states, spin-polarised): 67 s on 16 vCPUs (AMD EPYC)."]}}